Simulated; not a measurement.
{"subject": "A step of wet etching: the Ga–O bond of Ga(OH)₂(H₂O)–OGa(OH)₂(H₂O), attacked in water by HF, with 3 further water molecules", "context": "The cluster is a free molecule that stands for one site of Ga₂O₃, with no lattice to hold it. A metal starts with at most four neighbours here, fewer than it has in many solids, and so may react far more easily than its film. Its levels include its uptake of water, which is taken to be fast, so they aren't like for like with a nonmetal's. It can take up only the case's own few waters, which it shares with any second metal, so it may still have too few. The etchant is met in dilute HF. Clusters and etchants are crossed systematically, so this needn't be a workable etch, and one step's rate isn't a film's etch rate.", "cluster_smiles": "[OH][Ga]([OH])(<-[OH2])[O:2][Ga:1]([OH])([OH])<-[OH2]", "etchant_smiles": "[FH:3]", "numbered_atoms": "1 is the centre, 2 leaves it, and 3 or an atom like it attacks. Protons on N, O, S and halogens are free to move, so the names are of the starting forms.", "total_charge": 0, "method": {"search": "A learned potential (OrbMol-v2), with a correction for the solvent that we fitted to DFT, searched at random for the complexes, intermediates and saddles, with protons passing directly or by way of the other molecules. It kept only paths on which the named etchant breaks the named bond, though a water may bind the centre too, and which leave the cluster's other bonds whole. So an attack by another of the molecules, on another bond or on a capping group may be faster. It also left out structures with a further bridge to a metal, which can be much lower. Most of that search ran on a quicker network that we taught to copy the potential, which then refined the lowest. A second search tried more of the waters on each metal, and other ways of sharing them and their protons, at the minima and saddles of the likelier paths, and a third did so again at those that then seemed to decide the barrier. DFT converged those that seemed clearly lower, and ωB97M-V chose among them. B3LYP-D4 binds each of a metal's ligands about 10 kJ/mol more weakly than ωB97M-V. That, and its liking for H₃O⁺, were then allowed for in choosing those forms, the paths and the side wells. All structures are closed shells, so no path by way of radicals, or of the solid's own electrons and holes, was searched.", "structures_and_vibrations": "B3LYP-D4 in PySCF, in a C-PCM continuum of water with SMD's radii (but at least 2 Å for metals), then converged the lowest candidates, followed each saddle downhill to both its ends by relaxations in short steps, and gave the vibrations, by differences of its forces. Its basis is def2-SVP on H to F, and def2-TZVP on heavier atoms without the main groups' f functions, with diffuse functions on N, chalcogens and halogens. Every structure, vibration and energy here is from DFT or beyond. ", "energies": "Final energies are single points by PySCF, in the def2-TZVPD basis with density fitting, in SMD's continuum of water at 25 °C, with SMD18's radii for Br and I and at least 2 Å for each metal. Elements past Kr have def2's scalar-relativistic core potentials, and there is no other relativity, no spin–orbit coupling and no counterpoise correction. The second continuum is C-PCM, with 1.2 times the van der Waals radii (1.32 Å for H, and at least 2.4 Å for metals) and no surface tensions. The values in a vacuum are on the same structures. There most ions with two or more negative charges don't bind their last electrons, which only the basis holds in. CCSD(T) is a composite estimate of its basis limit in a vacuum, with ωB97M-V's solvation energy added: Hartree–Fock in quadruple zeta, MP2's correlation extrapolated from triple and quadruple zeta (both by PySCF), and Psi4's DLPNO-CCSD(T) less its local MP2 in triple zeta, with its normal cut-offs, but for a tight one on pairs and looser ones on triples. The bases are jun-cc-pV(n+d)Z for H, B to F and Al to Cl, cc-pwCVnZ for the d block, and aug-cc-pwCVnZ less its highest diffuse shell for the heavier p block, with core potentials from Cu on. The d block's outer cores and the heavier p block's d shells are correlated, and other cores are frozen. On 14 small reactions of ours, the local approximation was 0.014 eV (0.6% of their mean size) from canonical CCSD(T) on average, and at most 0.04 eV (3%), and bound every complex a little too weakly.", "charges_and_bond_orders": "Charges, Wiberg's bond orders (both in intrinsic atomic orbitals) and frontier levels are ωB97M-V's in SMD. Atoms are numbered by their lines in that point's own structure, and angles are in degrees.", "free_energies": "A free energy adds to each method's energy the zero-point and thermal terms of a rigid rotor and harmonic oscillator, with Grimme's free-rotor entropy for soft modes, at 1 mol/L. Each state is the lowest arrangement that was found for it, with no symmetry number or entropy of conformers, so values are for one bond. Changes of conformer and of hydrogen bonds, the moves of protons away from an intermediate's centre or within the reactants' and products' complexes, and a metal's uptake of water are all taken to be fast.", "barriers_and_rates": "The barrier is the largest rise in free energy along the path, from the separate reactants, their complex, or any intermediate that is reached before that rise's top. B3LYP-D4, with estimated thermal terms, judges which minima off the path are so reached. But where such a minimum seemed deep enough to raise the barrier, and its way in lay within about 30 kJ/mol of that top, ωB97M-V at 25 °C settles it for all methods. Every method's barrier is along the path that is lowest by ωB97M-V, which needn't be its own lowest. Rates are Eyring's, with no tunnelling or recrossing. The continuum is that of pure water at 25 °C at every temperature, which is a rough stand-in for a hot or concentrated bath, and its own entropy is counted in the energy. Bringing molecules together costs a gas's entropy here, so a barrier from the separate reactants probably grows too fast with temperature, by roughly 15 kJ/mol in 100 K, and these rates give no reliable activation energy."}, "known_errors": "These calculations missed their check against measurements, in every method. On 31 measured rates of molecules in water, ωB97M-V's barriers are 13 kJ/mol (17%) off on average, which is over a hundredfold in rate. It orders 49 of 53 clearly different pairs of molecules' rates rightly, but its differences are about as far off as the measured ones are large. Against 19 etch rates of Si, Ge and their compounds, each taken as one site's barrier, it's 27 kJ/mol (30%) off, and orders only 16 of 21 clear pairs rightly, so it doesn't predict selectivities. Its 22 activation energies are 30 kJ/mol (51%) too low on average. No molecule tested an oxidation, fluoride's attack on Si, or any bond of Si or Ge but Si–O, and nothing tested HfO₂, ZrO₂, a low-k film or any III–V compound but AlN. For metals, ωB97M-V's barriers are 15 kJ/mol (29%) too low on average for eight exchanges on dissolved Al and Ga. Against nine etch rates of metals' oxides they are 44 (54%) too low, and order only 8 of 14 clear pairs rightly. In our own tests, three new searches in place of the one, with an earlier and less thorough way of following them up, moved 102 barriers by 4 kJ/mol (6%) on average, 13 of them by over 10, and by at most 26. Converging and vibrating the structures again in a triple-zeta basis on every atom moved 21 smaller cases' barriers by 1.2 kJ/mol (1.4%) on average, and by at most 4. The forces leave out the grid's response. Adding it, on a finer grid, moved 34 structures' free energies by 0.3 kJ/mol on average (0.4% of a typical barrier), and by at most 3.", "separate_reactants": {"about": "The zero of every level is the cluster alone at 1 mol/L, and the etchant together with its waters at 1 mol/L, each in the continuum. The cluster's form has OH(Ga) and OH(Ga)(Ga) in place of the named form's O(Ga)(Ga) and OH₂(Ga), since none was found that is clearly lower by ωB97M-V. Its metal has taken up no more water there, so the other levels include any that it then binds.", "cluster": {"centre": "Ga6", "centre's_charge": 1.41, "centre's_neighbours": [{"atoms": "Ga6–O5", "group": "OH(Ga), which leaves", "length_ang": 1.939, "bond_order": 0.45, "charge": -0.82, "hydrogen_bonds_accepted": 0}, {"atoms": "Ga6–O7", "group": "OH", "length_ang": 1.832, "bond_order": 0.71, "charge": -0.93, "hydrogen_bonds_accepted": 0, "angle_from_the_leaving_atom": 109}, {"atoms": "Ga6–O8", "group": "OH", "length_ang": 1.834, "bond_order": 0.71, "charge": -0.94, "hydrogen_bonds_accepted": 0, "angle_from_the_leaving_atom": 111}, {"atoms": "Ga6–O9", "group": "OH", "length_ang": 1.877, "bond_order": 0.58, "charge": -0.85, "hydrogen_bonds_accepted": 1, "angle_from_the_leaving_atom": 97}], "highest_filled_eV": -10.924, "lowest_empty_eV": 0.273}, "etchant_with_its_waters": {"molecules": "HF + 3 H₂O", "highest_filled_eV": -11.694}}, "mechanism": "binding first: the metal takes a new group, beside its waters or in place of one, and the bond breaks afterwards", "lowest_path_found": [{"point": "the reactants' complex", "molecules": "Ga₂H₉O₇⁺ + F⁻ + 3 H₂O", "free_energy_at_25_C_kJ_per_mol": {"ωB97M-V": -5.2, "PBE0-D3(BJ)": -14.2, "r²SCAN-D4": -16.2, "LC-ωPBE-D3(BJ)": -7.3, "ωB97M-V in C-PCM": -5.9}, "energy_without_thermal_terms_by_ωB97M-V_kJ_per_mol": -77.9, "centre": "Ga6", "centre's_charge": 1.43, "centre's_neighbours": [{"atoms": "Ga6–O5", "group": "OH(Ga), which leaves", "length_ang": 1.911, "bond_order": 0.48, "charge": -0.81, "hydrogen_bonds_accepted": 0}, {"atoms": "Ga6–O7", "group": "OH₂", "length_ang": 1.9, "bond_order": 0.51, "charge": -0.75, "hydrogen_bonds_accepted": 0, "angle_from_the_leaving_atom": 104}, {"atoms": "Ga6–O8", "group": "OH", "length_ang": 1.831, "bond_order": 0.7, "charge": -0.87, "hydrogen_bonds_accepted": 1, "angle_from_the_leaving_atom": 105}, {"atoms": "Ga6–O9", "group": "OH", "length_ang": 1.834, "bond_order": 0.69, "charge": -0.88, "hydrogen_bonds_accepted": 1, "angle_from_the_leaving_atom": 109}]}, {"point": "saddle 1", "what": "Between the two ends of its descents, Ga6–F10 forms.", "unstable_mode_per_cm": "91i", "that_mode_mostly_changes": ["Ga6–F10"], "free_energy_at_25_C_kJ_per_mol": {"ωB97M-V": 7.5, "PBE0-D3(BJ)": 22.7, "r²SCAN-D4": -0.9, "LC-ωPBE-D3(BJ)": 19.5, "ωB97M-V in C-PCM": 2.7}, "energy_without_thermal_terms_by_ωB97M-V_kJ_per_mol": -72.9, "centre": "Ga6", "centre's_charge": 1.34, "centre's_neighbours": [{"atoms": "Ga6–O5", "group": "OH(Ga), which leaves", "length_ang": 1.927, "bond_order": 0.47, "charge": -0.81, "hydrogen_bonds_accepted": 0}, {"atoms": "Ga6–O7", "group": "OH", "length_ang": 1.84, "bond_order": 0.71, "charge": -0.94, "hydrogen_bonds_accepted": 0, "angle_from_the_leaving_atom": 115}, {"atoms": "Ga6–O8", "group": "OH", "length_ang": 1.871, "bond_order": 0.59, "charge": -0.88, "hydrogen_bonds_accepted": 1, "angle_from_the_leaving_atom": 105}, {"atoms": "Ga6–O9", "group": "OH", "length_ang": 1.877, "bond_order": 0.6, "charge": -0.9, "hydrogen_bonds_accepted": 1, "angle_from_the_leaving_atom": 101}, {"atoms": "Ga6–F10", "group": "F", "length_ang": 2.581, "bond_order": 0.14, "charge": -0.69, "hydrogen_bonds_accepted": 1, "angle_from_the_leaving_atom": 80}]}, {"point": "intermediate 1", "what": "an intermediate with the bond whole, and a new group other than water on the metal", "molecules": "Ga₂H₇O₆F + 4 H₂O", "free_energy_at_25_C_kJ_per_mol": {"ωB97M-V": -23.9, "PBE0-D3(BJ)": -29.1, "r²SCAN-D4": -32.0, "LC-ωPBE-D3(BJ)": -22.3, "ωB97M-V in C-PCM": -32.8}, "energy_without_thermal_terms_by_ωB97M-V_kJ_per_mol": -102.1, "centre": "Ga6", "centre's_charge": 1.43, "centre's_neighbours": [{"atoms": "Ga6–O5", "group": "OH(Ga), which leaves", "length_ang": 1.896, "bond_order": 0.5, "charge": -0.84, "hydrogen_bonds_accepted": 0}, {"atoms": "Ga6–O7", "group": "OH", "length_ang": 1.841, "bond_order": 0.66, "charge": -0.89, "hydrogen_bonds_accepted": 1, "angle_from_the_leaving_atom": 106}, {"atoms": "Ga6–O8", "group": "OH", "length_ang": 1.841, "bond_order": 0.66, "charge": -0.88, "hydrogen_bonds_accepted": 1, "angle_from_the_leaving_atom": 111}, {"atoms": "Ga6–F10", "group": "F", "length_ang": 1.826, "bond_order": 0.57, "charge": -0.64, "hydrogen_bonds_accepted": 0, "angle_from_the_leaving_atom": 104}]}, {"point": "saddle 2", "what": "Between the two ends of its descents, Ga6–O5 breaks and H24 moves from O7 to O4.", "unstable_mode_per_cm": "44i", "that_mode_mostly_changes": ["O5–Ga6"], "free_energy_at_25_C_kJ_per_mol": {"ωB97M-V": 2.1, "PBE0-D3(BJ)": 9.4, "r²SCAN-D4": -7.1, "LC-ωPBE-D3(BJ)": 12.0, "ωB97M-V in C-PCM": -9.1}, "energy_without_thermal_terms_by_ωB97M-V_kJ_per_mol": -82.0, "centre": "Ga6", "centre's_charge": 1.39, "centre's_neighbours": [{"atoms": "Ga6–O5", "group": "OH(Ga), which leaves", "length_ang": 2.923, "bond_order": 0.09, "charge": -0.89, "hydrogen_bonds_accepted": 0}, {"atoms": "Ga6–O7", "group": "OH", "length_ang": 1.866, "bond_order": 0.59, "charge": -0.86, "hydrogen_bonds_accepted": 1, "angle_from_the_leaving_atom": 81}, {"atoms": "Ga6–O8", "group": "OH", "length_ang": 1.855, "bond_order": 0.64, "charge": -0.89, "hydrogen_bonds_accepted": 1, "angle_from_the_leaving_atom": 75}, {"atoms": "Ga6–O9", "group": "OH", "length_ang": 1.863, "bond_order": 0.61, "charge": -0.87, "hydrogen_bonds_accepted": 1, "angle_from_the_leaving_atom": 74}, {"atoms": "Ga6–F10", "group": "F", "length_ang": 1.853, "bond_order": 0.54, "charge": -0.66, "hydrogen_bonds_accepted": 0, "angle_from_the_leaving_atom": 176}], "other_changing_bonds": [{"atoms": "O4–H24", "length_ang": 1.068, "bond_order": 0.58}, {"atoms": "O7–H24", "length_ang": 1.42, "bond_order": 0.24}]}, {"point": "the products' complex", "molecules": "GaH₅O₄ + GaH₄O₃F + 3 H₂O", "free_energy_at_25_C_kJ_per_mol": {"ωB97M-V": -11.9, "PBE0-D3(BJ)": -21.1, "r²SCAN-D4": -22.9, "LC-ωPBE-D3(BJ)": -12.4, "ωB97M-V in C-PCM": -18.2}, "energy_without_thermal_terms_by_ωB97M-V_kJ_per_mol": -91.4, "centre": "Ga6", "centre's_charge": 1.45, "centre's_neighbours": [{"atoms": "Ga6–O5", "group": "OH₂(Ga), which leaves", "length_ang": 3.737, "bond_order": 0, "charge": -0.73, "hydrogen_bonds_accepted": 0}, {"atoms": "Ga6–O7", "group": "OH", "length_ang": 1.834, "bond_order": 0.68, "charge": -0.89, "hydrogen_bonds_accepted": 1}, {"atoms": "Ga6–O8", "group": "OH", "length_ang": 1.847, "bond_order": 0.64, "charge": -0.86, "hydrogen_bonds_accepted": 1}, {"atoms": "Ga6–O9", "group": "OH₂", "length_ang": 1.917, "bond_order": 0.48, "charge": -0.73, "hydrogen_bonds_accepted": 0}, {"atoms": "Ga6–F10", "group": "F", "length_ang": 1.819, "bond_order": 0.59, "charge": -0.63, "hydrogen_bonds_accepted": 0}]}], "net_reaction": {"about": "That bond's reaction with the neutral reagent, between separate molecules in the continuum with no explicit water, each at 1 mol/L but for water, which is pure. The form of [OH][Ga]([OH])(<-[OH2])[O][Ga]([OH])([OH])<-[OH2] that is used has OH(Ga) and OH(Ga)(Ga) in place of the named form's O(Ga)(Ga) and OH₂(Ga), since none was found that is clearly lower by ωB97M-V. Against eight measured equilibria, ωB97M-V's net reactions are 28 kJ/mol (109%) too favourable for the four in which HF replaces a borate's OH, and 6 (47%) off on average for the rest. Against the NBS tables (Wagman et al., J. Phys. Chem. Ref. Data 11, Suppl. 2, 1982), ωB97M-V in SMD hydrates a lone HF 14 kJ/mol (43%) too weakly, and a water 4 kJ/mol (16%) too strongly, which by itself makes the side with HF too high.", "smiles": "F + [OH][Ga]([OH])(<-[OH2])[O][Ga]([OH])([OH])<-[OH2] >> [OH][Ga]([OH])(<-[OH2])[F] + [OH][Ga]([OH])([OH])<-[OH2]", "free_energy_at_25_C_kJ_per_mol": {"ωB97M-V": -4.4, "PBE0-D3(BJ)": 2.7, "r²SCAN-D4": 0.9, "LC-ωPBE-D3(BJ)": -1.1, "CCSD(T)": -4.4, "ωB97M-V in C-PCM": 6.8}, "energy_without_thermal_terms_by_ωB97M-V_kJ_per_mol": 10.5}, "starts_in_the_search": 10896, "series": ["M(OH)₂(H₂O)–OM(OH)₂(H₂O), in which what changes is the element M", "Ga(OH)₂(H₂O) bound to a metal through O, in which what changes is the group that leaves", "Ga(OH)₂(H₂O)–OGa(OH)₂(H₂O) with each etchant"], "structures_ang": {"the separate cluster": ["O 1.829 2.489 -0.461", "Ga 1.471 0.730 -0.141", "O 2.714 -0.422 0.533", "O 0.746 0.030 -1.801", "O -0.100 0.501 0.913", "Ga -1.628 -0.670 0.683", "O -3.132 0.210 1.251", "O -1.444 -2.190 1.691", "O -1.469 -0.899 -1.173", "H 2.620 2.787 0.013", "H 3.601 -0.238 0.189", "H -0.212 -0.399 -1.641", "H 0.670 0.684 -2.516", "H -3.333 0.975 0.692", "H -0.655 -2.691 1.438", "H -0.054 0.915 1.790", "H -1.624 -1.813 -1.457"], "the reactants' complex": ["O -0.524 -2.674 0.195", "Ga 0.859 -1.644 0.815", "O 1.729 -2.300 2.277", "O 2.018 -1.323 -0.663", "O 0.254 0.146 1.151", "Ga -0.212 1.519 -0.094", "O -0.823 0.576 -1.627", "O 1.356 2.410 -0.409", "O -1.694 2.397 0.535", "F 0.893 -0.751 -2.748", "O -2.538 -1.154 -0.790", "O -3.477 0.464 1.235", "O 3.480 0.786 -0.223", "H -0.765 -3.382 0.811", "H 2.434 -1.702 2.571", "H 1.544 -1.118 -1.575", "H 2.654 -0.549 -0.504", "H -1.548 -0.099 -1.364", "H 1.300 3.034 -1.148", "H -0.166 0.257 2.019", "H -1.478 3.035 1.232", "H -0.092 0.035 -2.141", "H -1.878 -1.768 -0.375", "H -2.944 -0.655 -0.040", "H -4.379 0.786 1.086", "H -2.886 1.234 1.027", "H 4.127 0.978 -0.918", "H 2.755 1.462 -0.336"], "saddle 1": ["O 0.640 -2.010 1.267", "Ga -0.550 -0.337 1.269", "O -1.596 -1.111 2.617", "O -1.563 -1.170 -0.286", "O 0.733 0.486 0.007", "Ga 0.531 0.933 -1.857", "O 1.227 2.566 -2.339", "O -1.188 0.352 -2.316", "O 1.605 -0.386 -2.651", "F -1.089 2.651 -0.815", "O 0.733 0.497 2.742", "O 1.725 -2.511 -1.056", "O -1.643 1.351 1.126", "H 1.360 -1.976 1.917", "H -2.324 -0.521 2.858", "H -1.507 -0.612 -1.145", "H -2.503 -1.299 -0.084", "H 0.636 3.220 -1.931", "H -1.768 1.106 -2.115", "H 2.489 -0.058 -2.875", "H 1.069 -2.206 0.369", "H 1.627 0.144 0.162", "H 0.304 0.588 3.610", "H 1.088 1.375 2.522", "H 1.688 -1.722 -1.676", "H 1.256 -3.224 -1.515", "H -1.401 1.965 0.279", "H -1.577 1.911 1.915"], "intermediate 1": ["O -2.126 2.287 -0.607", "Ga -0.662 1.238 -0.892", "O 0.592 1.625 -2.182", "O -1.196 -0.539 -1.390", "O 0.182 1.052 0.795", "Ga -0.282 -0.168 2.170", "O 0.589 -1.736 1.757", "O -2.111 -0.338 2.300", "O 0.804 -2.081 -0.907", "F 0.417 0.586 3.679", "O 2.805 1.187 0.641", "O 2.590 -0.118 -1.740", "O -3.164 -1.361 0.080", "H -2.597 2.484 -1.431", "H 0.902 2.542 -2.133", "H -0.431 -1.209 -1.244", "H -1.998 -0.879 -0.865", "H 0.297 -2.491 2.289", "H -2.538 0.487 2.578", "H 1.185 1.146 0.743", "H 0.788 -2.015 0.085", "H 3.236 -0.189 -2.459", "H 2.926 0.665 -0.190", "H 3.199 0.647 1.344", "H 1.907 0.546 -2.033", "H 1.539 -1.493 -1.199", "H -2.854 -0.963 0.944", "H -3.996 -0.911 -0.132"], "saddle 2": ["O -0.503 1.283 2.614", "Ga 0.825 1.423 1.027", "O 1.650 2.955 1.614", "O 1.626 -0.291 1.579", "O -0.649 1.173 -0.053", "Ga -1.479 -1.606 0.317", "O 0.361 -1.869 0.143", "O -2.372 -1.040 -1.207", "O -1.937 -0.715 1.887", "F -2.112 -3.322 0.611", "O -0.903 0.261 -2.993", "O 1.443 -0.658 -2.133", "O 2.200 1.311 -0.540", "H -1.098 0.472 2.419", "H 1.174 3.342 2.364", "H -1.214 0.103 -3.896", "H 1.479 -0.499 2.516", "H 0.705 -1.588 -0.733", "H -1.515 -0.257 -2.393", "H -2.921 -1.756 -1.563", "H -2.229 -1.333 2.574", "H -0.098 1.137 3.483", "H -0.425 1.169 -0.994", "H 1.115 -1.040 1.015", "H 0.616 -0.343 -2.592", "H 2.022 -1.027 -2.816", "H 1.979 0.584 -1.196", "H 2.259 2.132 -1.055"], "the products' complex": ["O 0.822 -1.687 3.153", "Ga -0.075 -1.169 1.640", "O 0.771 -1.563 0.020", "O -1.809 -1.791 1.569", "O -0.153 0.761 1.626", "Ga -0.674 1.136 -2.055", "O 1.047 1.643 -2.438", "O -1.294 1.777 -0.438", "O -0.777 -0.769 -1.870", "F -1.841 1.491 -3.404", "O 2.247 1.785 1.550", "O 2.672 0.320 -0.659", "O -3.001 -1.545 -0.797", "H 1.741 -1.380 3.142", "H 1.036 -2.493 -0.055", "H -2.320 -1.596 2.369", "H -0.622 1.173 0.814", "H 1.285 1.469 -3.362", "H -1.295 2.745 -0.387", "H -0.118 -1.128 -1.172", "H -1.691 -1.071 -1.533", "H 2.159 0.817 -1.343", "H 2.824 1.478 2.265", "H 0.764 1.189 1.671", "H 2.068 -0.420 -0.413", "H 2.523 1.269 0.741", "H -2.642 -1.617 0.134", "H -3.648 -0.823 -0.769"]}, "run_times": ["search by a learned potential (OrbMol-v2) plus a model of solvation (28 atoms): 600 s on 32 vCPUs (Intel Xeon).", "convergence of saddles, with the descents to their ends, by B3LYP-D4 in C-PCM water, in PySCF, 4 runs (28 atoms): 608 to 739 s each on 16 vCPUs (AMD EPYC, Intel Xeon).", "relaxation of the lowest candidates by B3LYP-D4 in C-PCM water, in PySCF, 3 runs (28 atoms): 525 to 645 s each on 16 vCPUs (AMD EPYC, Intel Xeon).", "search by a learned potential (OrbMol-v2) plus a model of solvation, 7 runs (11 to 28 atoms): 89 to 1,621 s each on 16 vCPUs (AMD EPYC, Intel Xeon).", "vibrations by B3LYP-D4 in C-PCM water, in PySCF, 7 runs (28 atoms): 660 to 959 s each on 32 vCPUs (AMD EPYC, Intel Xeon).", "def2-TZVPD single points in PySCF, in four functionals in SMD water, and in ωB97M-V also in C-PCM and a vacuum, 7 runs (28 atoms): 740 to 951 s each on 8 vCPUs (AMD EPYC, Intel Xeon).", "relaxation of the lowest candidates by B3LYP-D4 in C-PCM water, in PySCF, 2 runs (17 atoms): 190 to 328 s each on 8 vCPUs (Intel Xeon).", "vibrations by B3LYP-D4 in C-PCM water, in PySCF, 2 runs (17 atoms): 333 to 353 s each on 16 vCPUs (AMD EPYC, Intel Xeon).", "def2-TZVPD single points in PySCF, in four functionals in SMD water, and in ωB97M-V also in C-PCM and a vacuum, 7 runs (2 to 17 atoms): 11 to 477 s each on 4 vCPUs (AMD EPYC, Intel Xeon).", "relaxation of the lowest candidates by B3LYP-D4 in C-PCM water, in PySCF, 8 runs (2 to 11 atoms): 12 to 134 s each on 4 vCPUs (AMD EPYC, Intel Xeon).", "vibrations by B3LYP-D4 in C-PCM water, in PySCF, 5 runs (2 to 11 atoms): 7 to 166 s each on 4 vCPUs (AMD EPYC, Intel Xeon).", "search by a learned potential (OrbMol-v2) plus a model of solvation, 3 runs (2 to 10 atoms): 11 to 220 s each on 4 vCPUs (AMD EPYC)."]}